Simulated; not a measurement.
{"material": "amorphous GeSe₂", "nominal_atomic_percent": {"Ge": 33.33, "Se": 66.67}, "how_its_cells_were_made": "A learned potential (a NEP) cooled 6 melts of about 99 atoms (starting temperature 1200 K) at 0.7 K/ps, under 0.3 GPa, and another, PET-MAD, annealed them. VASP, in r²SCAN+rVV10 without spin, then relaxed each glass's atoms and volume at 0 K. The melts were cooled under a load, which was chosen to bring six trial glasses near their measured densities. So fast a quench leaves more disorder than a real glass has, and the composition may really crystallise or unmix.", "cell": "Number 5 of 6. One cell's values scatter about the glass's.", "atoms_in_the_cell": {"Ge": 33, "Se": 66}, "structure": {"method": "A learned potential's quench, last relaxed in r²SCAN+rVV10 by our DFT code.", "cubic_cell_side_angstrom": 14.6, "positions_angstrom": {"Ge": [[10.17, 9.65, 5.3], [0.82, 13.82, 3.13], [9.28, 12.44, 3.41], [13.06, 12.46, 11.96], [12.72, 1.7, 2.15], [5.32, 0.96, 8.79], [0.89, 3.07, 11.4], [10.39, 10.99, 10.04], [4.77, 4.14, 7.02], [12.9, 5.26, 12.38], [4.25, 10.4, 8.15], [11.03, 3.62, 7.16], [11.31, 6.88, 6.1], [4.37, 4.18, 3.44], [13.97, 11.88, 8.56], [3.47, 0.72, 2.62], [7.08, 2.35, 13.97], [12.8, 3.85, 4.26], [1.36, 8.64, 0.37], [13.34, 0.55, 13.34], [4.27, 10.16, 1.36], [9.73, 3.72, 12.09], [1.4, 11.85, 6.14], [6.97, 5.81, 11.92], [8.16, 2.27, 6.72], [3.76, 6.98, 2.5], [7.4, 9.5, 10.53], [2.28, 2.54, 8.79], [13.15, 7.46, 0.4], [5.21, 7.46, 8.53], [6.96, 0.22, 1.68], [6.3, 12.95, 9.85], [10.05, 6.94, 13.53]], "Se": [[10.95, 2.81, 3.23], [0.06, 2.03, 9.42], [0.5, 10.1, 7.45], [13.12, 2.81, 6.33], [8.7, 1.64, 12.38], [11.56, 7.1, 11.71], [0.43, 5.4, 11.38], [11.59, 12.31, 8.43], [5.08, 6.8, 10.82], [8.24, 0.6, 4.79], [5.76, 4.26, 13.29], [0.92, 11.54, 3.85], [11.91, 3.41, 11.24], [4.38, 11.54, 10.21], [10.04, 1.9, 8.38], [10.33, 14.16, 4.64], [2.09, 0.62, 4.57], [8.6, 5.02, 10.43], [3.23, 0.59, 7.83], [8.84, 11.27, 6.44], [5.42, 14.24, 3.4], [5.51, 0.25, 11.04], [10.9, 8.2, 0.74], [5.98, 6.15, 6.75], [0.25, 11.58, 10.7], [3.01, 8.38, 8.35], [9.19, 7.49, 5.17], [12.85, 6.2, 4.4], [12.37, 14.59, 11.24], [0.77, 1.81, 13.4], [3.73, 9.14, 3.44], [2.53, 5.59, 3.99], [2.07, 14.13, 1.12], [11.7, 1.61, 0.03], [3.79, 11.79, 6.28], [11.47, 5.76, 8.18], [5.83, 5.82, 2.54], [12.13, 9.07, 6.47], [2.32, 10.79, 0.22], [9.35, 4.18, 5.61], [6.26, 10.87, 0.86], [13.28, 5.11, 0.12], [7.85, 7.77, 13.09], [13.79, 12.93, 14.14], [3.21, 3.15, 10.88], [2.44, 4.4, 7.29], [7.42, 11.49, 4.58], [8.25, 11.98, 10.97], [9.59, 8.9, 9.42], [14.52, 8.17, 2.21], [10.85, 10.67, 3.24], [14.51, 3.17, 2.73], [13.1, 14.08, 2.98], [11.33, 10.85, 12.19], [8.65, 13.2, 1.25], [5.34, 2.82, 5.13], [14.35, 8.57, 13.25], [5.81, 0.33, 14.18], [6.46, 9.45, 7.88], [3.76, 2.82, 1.6], [5.9, 3.24, 8.92], [0.17, 13.64, 7.16], [7.83, 2.43, 1.64], [6.8, 13.96, 7.75], [9.69, 4.7, 14.23], [3.11, 7.01, 0.21]]}}, "density": {"method": "The volume that VASP's r²SCAN+rVV10 gave after the learned potential's quench.", "known_error": "It was about 4% under the measured density in 32 chalcogenide glasses and films.", "g_per_cm3": 4.06}, "thermal_conductivity": {"method": "Calculated by the harmonic theory of Allen and Feldman, in r²SCAN+rVV10 without spin, by our plane-wave PAW DFT code. That relaxed the cell's atoms again at its volume, to 0.003 eV/Å, and found its force constants by perturbation theory, at 300 eV and Γ. They were interpolated to 4×4×4 wavevectors, with the long-ranged forces of the Born charges. A mode's diffusivity sums its couplings to the others by the heat flux, and we gave that sum's delta function a Gaussian's standard deviation of 0.41 meV, which is four spacings of the lower half of the modes. The modes have Bose–Einstein statistics, and the structure is frozen at every temperature. Anharmonicity, the long free paths of sound waves, any electrons' heat and a film's interfaces are left out.", "known_error": "It usually reads low, and it failed its check on changes. For about 35 chalcogenide glasses and films at room temperature, it gave a median of about 0.75 of the measured value, and 0.6 to 1.15 for eight in ten. Most bulk selenides read about 0.7, as did Ge₂Sb₂Te₅, the best-measured film, while one laboratory's films and two Te-rich glasses mostly read high. It followed the changes among bulk Ge–Ga–Se glasses, but among like tellurides it did worse than assuming none. Other temperatures are unchecked, and many such glasses soften or crystallise below 600 K.", "at_300_k_w_per_m_k": 0.154, "along_x_y_and_z_at_300_k_w_per_m_k": [0.162, 0.173, 0.127], "by_temperature_w_per_m_k": {"100 K": 0.134, "150 K": 0.144, "200 K": 0.15, "250 K": 0.152, "300 K": 0.154, "400 K": 0.156, "500 K": 0.156, "600 K": 0.157}}, "dielectric_response": {"method": "Perturbation theory in r²SCAN+rVV10 by our DFT code, on one shifted k-point, with the ions' part from the harmonic modes at Γ. One soft mode can dominate that part in a cell.", "known_error": "These weren't checked against measurements, and defect levels in a quenched cell's gap can inflate them. In 99 chalcogenide cells the electronic constant was a median 6% above that of a method in VASP, and the static one 9%. In this cell, the program warned that the k-points may be too few for this response.", "electronic_dielectric_constant": 6.21, "static_dielectric_constant": 8.74, "mean_born_charges_e": {"Ge": 2.35, "Se": -1.18}}, "run_times": ["r²SCAN+rVV10 relaxation, perturbation theory with a field and Allen–Feldman sums in our DFT code (99 atoms): 1,110 s on 16 vCPUs (AMD EPYC)."]}